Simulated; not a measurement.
{"formula": "Fe2Rh5Zn", "space_group": "I4/mmm", "property": "Bader charges", "method": {"name": "r²SCAN, with Bader's analysis of the density", "program": "our DFT code", "known_error": "In our tests on over 100 crystals, our DFT code's and VASP's mean charges of an element differed by 0.01 e in the median, and by about 0.3 e at most, in perchlorates, where our DFT code's match a calculation with all the electrons."}, "notes": ["Sites are numbered by element in the order of the structure's list, and are given only where an element's atoms differ by 0.05 e or more.", "A Bader charge is not an oxidation state: in a salt it's usually smaller, and in an alloy it also counts how the atoms share the space.", "Our own script averages the atoms' charges, and gives any maximum of the density on a bond between two like atoms of a non-metal or metalloid to those atoms.", "Electrons between the atoms, as in an electride, count as an atom's unless the density has a maximum there.", "The remaining notes are on the crystal's structure and ground state.", "r²SCAN puts the magnetic metals Cr, Fe and Co too low in energy beside many of their compounds, so one that has been made can seem unstable, most of all where that element is among its competing phases.", "r²SCAN can give a metal moments that are too large, or that the real one lacks, and can choose the wrong order."], "caution": "The crystal's structure or ground state is in some doubt; see the notes after the results.", "values": {"mean_charges_e": {"Fe": 0.66, "Rh": -0.37, "Zn": 0.51}, "charges_of_unlike_sites_e": {"Rh1": -0.18, "Rh2": -0.41}, "mean_basin_volumes_Å3": {"Fe": 9.9, "Rh": 15.4, "Zn": 10.6}}, "structure": {"cell": {"a": 3.868, "c": 14.366}, "sites": [["Fe", "4e", 0, 0, 0.2515], ["Rh", "2a", 0, 0, 0], ["Rh", "8g", 0, 0.5, 0.1315], ["Zn", "2b", 0, 0, 0.5]], "relaxed_in": "r²SCAN", "starting_structure": "a calculated one from the Alexandria database"}, "ground_state": {"method": "r²SCAN", "program": "our DFT code", "energy_above_hull_meV_per_atom": 124, "magnetic_order": "antiferromagnetic"}, "notes_on_the_results": {"notes": ["The remaining notes are on the crystal's structure and ground state.", "In its magnetic order, a distortion strains the crystal by up to 0.3% and shifts atoms by up to 0.02 Å, which is averaged out in the structure that is given."]}, "run_times": {"this_property": ["Our DFT code, r²SCAN single point with Bader charges (16 atoms, 480 k-points, spin-polarised): 41 s on 16 vCPUs (AMD EPYC)."]}}